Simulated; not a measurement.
{"formula": "SrSn(PO4)2", "space_group": "C2/c", "property": "refractive index and optical absorption", "method": {"name": "r²SCAN by independent particles, moved to HSE06's gap, without excitons, local fields, phonons or spin–orbit coupling", "program": "dft", "known_error": "In our tests on 54 crystals with direct gaps over 1.2 eV, it missed the refractive index measured below the gap by 3% on average, while Abbe numbers were about a quarter too high, and absorption near the edge was often only half the measured."}, "notes": ["The remaining notes are on the crystal's structure and ground state.", "The gap in r²SCAN is typically 20 to 30% too narrow, by our tests."], "structure": {"cell": {"a": 16.746, "b": 5.239, "c": 8.133, "beta": 115.98}, "sites": [["Sr", "4e", 0, 0.6795, 0.25], ["Sn", "4c", 0.25, 0.25, 0], ["P", "8f", 0.1415, 0.2383, 0.258], ["O", "8f", 0.0513, 0.2801, 0.1013], ["O", "8f", 0.1416, 0.0198, 0.8544], ["O", "8f", 0.1584, 0.459, 0.3983], ["O", "8f", 0.2209, 0.2296, 0.2127]], "relaxed_in": "r²SCAN", "starting_structure": "a measured one from the Crystallography Open Database"}, "values": {"refractive_index_at_long_wavelengths": 1.64, "electronic_permittivity": 2.7, "refractive_index_at_589_nm": 1.66, "refractive_index_at_589_nm_by_polarisation": {"at 11° from c": 1.64, "along b": 1.65, "at 37° from a": 1.68}, "birefringence_at_long_wavelengths": 0.034, "birefringence_at_589_nm": 0.036, "abbe_number": 69, "onset_of_direct_absorption_at_1_per_μm_eV": 6.59, "onset_above_band_gap_eV": 0.76, "onset_of_direct_absorption_at_10_per_μm_eV": 7.13, "direct_absorption_at_589_nm_per_μm": 0, "efficiency_of_an_ideal_solar_cell_0.5_μm_thick_by_direct_absorption_percent": 0.0}, "ground_state": {"method": "r²SCAN", "program": "dft", "energy_above_hull_meV_per_atom": 0, "magnetic_order": "none"}, "notes_on_the_results": {"notes": ["Every transition is moved up by 1.18 eV, which makes the least direct gap 6.04 eV, as in HSE06. The band gap in HSE06 is 5.83 eV, and without phonons nothing is absorbed between the two.", "The transition across r²SCAN's least direct gap, at Γ, is weak: its Kane energy 2|p|²/m is 0.07 eV, as a mean over polarisations. The first transition at that point whose mean Kane energy is 1 eV or more lies 1.37 eV higher.", "Direct absorption that is under 1 per μm, but can still matter in a thick piece, begins at the least direct gap of 6.04 eV.", "Some polarisation reaches 1 per μm at 6.53 eV, and at 6.87 eV all of them do, a spread of 0.34 eV.", "Up to 13 eV, the mean ε₂, smoothed, has peaks of 1.2 at 7.5 eV, 1.2 at 8.2 eV and 3.8 at 12.0 eV.", "The onsets share the error of HSE06's gap. In our tests on crystals other than halides to which it gave 4 to 6 eV, HSE06 missed 14 measured band gaps by 0.4 eV on average, nearly always too narrow, and 28 edges of absorption by as much, either way."]}, "run_times": {"this_property": ["HSE06 single point (24 atoms, 16 k-points): 34 s on 16 vCPUs (AMD EPYC).", "r²SCAN single point with independent-particle optics, 2 runs (24 atoms, 60 k-points): 39 s (1 k-point for the optics, 55 empty bands) and 16 min (80 empty bands) on 4 vCPUs (Intel Xeon).", "Together these used 76 vCPU-minutes."]}}